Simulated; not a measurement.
{"formula": "CaNiPd3O8", "space_group": "R-3m", "property": "phonon spectrum", "method": {"name": "harmonic phonons by finite displacements in r²SCAN+U", "program": "The DFT code for the forces and phonopy 4.13 for the interpolation, with our own scripts for the force constants and sums", "known_error": "In our tests of r²SCAN on magnetic insulators, mostly with a U, the highest optical frequency at Γ, without any longitudinal shift, was typically 1% from the measured one and at worst 35% (17 crystals), and the entropy, which lacks the spins' part, up to 22% too low (4)."}, "notes": ["The force constants are from frozen waves at 6 distinct wavevectors, on a superlattice that is at least 12 Å across.", "Its magnetic state has less symmetry than its space group, as has any distortion that comes with it, which can split modes, and where it makes two kinds of one named point, the softer is listed.", "The LO–TO splitting is from Born charges and ε∞ found by perturbation theory with PBEsol+U, on the crystal as relaxed in PBEsol+U, with a U of 6.2 eV on Ni, so the longitudinal modes and the highest frequency are less sure than the rest.", "The optical frequencies at Γ are without the shift of the longitudinal modes.", "The sums over the modes are given whether or not the crystal survives to each temperature, and leave out anharmonicity, thermal expansion and the spins' part.", "An instability between the calculated wavevectors could be missed, as could a weak one to a uniform strain.", "The Debye temperature is that of a Debye spectrum with the same mean frequency, and can lie far from the usual one, which rests on the sound waves.", "The dispersion's lines are in the reciprocal axes of the conventional cell, and run from Γ up to the wave that doubles the primitive cell. A point with * is interpolated, which is least sure for the lowest branches, and can make a real mode imaginary. At ζ = 0 the longitudinal modes have their shift for that direction. The moments make some equivalent directions unlike. Each line is only one of those, and its indices don't say which.", "Wavevectors q are in the reciprocal axes of the conventional cell.", "The remaining notes are on the crystal's structure and ground state.", "In our tests on oxides of divalent Mn or Ni, the gap in r²SCAN with a U was mostly too narrow, by up to 1.8 eV.", "r²SCAN+U can choose the wrong magnetic order, or give one to a crystal that really has none."], "structure": {"cell": {"a": 6.049, "c": 16.507}, "sites": [["Ca", "3a", 0, 0, 0], ["Ni", "3b", 0, 0, 0.5], ["Pd", "9d", 0.5, 0, 0.5], ["O", "6c", 0, 0, 0.227], ["O", "18h", 0.1605, 0.8395, 0.1032]], "relaxed_in": "r²SCAN+U (U = 2.4 eV on Ni)", "starting_structure": "a calculated one, made by putting other elements into a structure from the Materials Project or the Crystallography Open Database and relaxing it with the learned potential PET-OMat"}, "values": {"has_imaginary_modes": false, "highest_frequency_cm-1": 623, "optical_frequencies_at_gamma_cm-1": [139, 139, 164, 200, 209, 209, 224, 224, 244, 312, 312, 335, 335, 362, 438, 453, 471, 471, 480, 480, 501, 502, 502, 505, 506, 506, 521, 529, 529, 540, 556, 556, 574, 575, 575, 600], "highest_longitudinal_frequency_at_gamma_cm-1": 622, "frequencies_at_zone_boundary_cm-1": {"q = (0, 0, 3/2)": [45, 45, 84, 150, 150, 166, 200, 200, 200, 225, 225, 288, 312, 313, 332, 332, 356, 440, 476, 476, 476, 481, 481, 499, 503, 503, 506, 506, 509, 522, 529, 529, 540, 554, 554, 573, 573, 577, 621], "q = (0, 1/2, 1)": [69, 109, 125, 125, 151, 175, 183, 185, 197, 208, 244, 244, 266, 274, 323, 357, 385, 436, 451, 454, 477, 482, 492, 509, 510, 519, 521, 528, 529, 535, 540, 542, 542, 547, 554, 570, 582, 593, 608], "q = (1/2, 0, 1/2)": [80, 109, 118, 136, 150, 158, 163, 195, 198, 229, 240, 244, 246, 266, 329, 362, 380, 435, 442, 475, 481, 482, 482, 508, 510, 520, 524, 525, 527, 534, 539, 540, 544, 547, 550, 569, 579, 606, 621]}, "dispersion_cm-1": {"(ζ, 0, 0)": {"ζ = 0": [0, 0, 0, 139, 142, 164, 200, 209, 210, 224, 226, 244, 312, 316, 335, 335, 362, 438, 453, 471, 472, 480, 480, 501, 502, 505, 505, 505, 505, 521, 529, 540, 556, 556, 570, 574, 575, 600, 622], "ζ = 3/4*": [61, 75, 112, 136, 147, 165, 181, 185, 203, 226, 230, 258, 290, 292, 339, 347, 354, 452, 457, 461, 476, 484, 485, 497, 504, 510, 511, 515, 526, 527, 532, 534, 557, 562, 564, 568, 581, 585, 610], "ζ = 3/2": [69, 109, 125, 125, 151, 175, 183, 185, 197, 208, 244, 244, 266, 274, 323, 357, 385, 436, 451, 454, 477, 482, 492, 509, 510, 519, 521, 528, 529, 535, 540, 542, 542, 547, 554, 570, 582, 593, 608]}, "(ζ, ζ, 0)": {"ζ = 0": [0, 0, 0, 139, 142, 164, 200, 209, 210, 224, 226, 244, 312, 316, 335, 335, 362, 438, 453, 471, 472, 480, 480, 501, 502, 505, 505, 505, 505, 521, 529, 540, 556, 556, 570, 574, 575, 600, 622], "ζ = 1/3*": [86, 107, 107, 141, 157, 176, 180, 184, 198, 216, 219, 239, 267, 293, 296, 360, 408, 409, 445, 469, 482, 487, 497, 499, 517, 520, 524, 534, 535, 536, 536, 540, 541, 546, 557, 574, 589, 591, 600], "ζ = 1/2": [69, 109, 125, 125, 151, 175, 183, 185, 197, 208, 244, 244, 266, 274, 323, 357, 385, 436, 451, 454, 477, 482, 492, 509, 510, 519, 521, 528, 529, 535, 540, 542, 542, 547, 554, 570, 582, 593, 608]}, "(0, 0, ζ)": {"ζ = 0": [0, 0, 0, 139, 139, 165, 200, 209, 209, 224, 224, 284, 312, 312, 335, 335, 374, 438, 471, 471, 473, 480, 480, 501, 502, 502, 505, 505, 505, 521, 529, 529, 540, 556, 556, 575, 575, 579, 618], "ζ = 3/4*": [32, 32, 59, 144, 144, 165, 200, 205, 205, 224, 225, 286, 312, 312, 334, 334, 365, 439, 473, 473, 474, 480, 480, 500, 502, 502, 506, 506, 508, 521, 529, 529, 540, 555, 555, 574, 574, 578, 620], "ζ = 3/2": [45, 45, 84, 150, 150, 166, 200, 200, 200, 225, 225, 288, 312, 313, 332, 332, 356, 440, 476, 476, 476, 481, 481, 499, 503, 503, 506, 506, 509, 522, 529, 529, 540, 554, 554, 573, 573, 577, 621]}}, "density_of_states": {"bin_width_cm-1": 40, "percent_of_modes": [0, 3, 4, 7, 9, 6, 5, 3, 5, 2, 1, 8, 16, 18, 10, 3]}, "mean_frequency_cm-1": 387, "mean_frequency_by_element_cm-1": {"Ca": 195, "Ni": 216, "Pd": 271, "O": 477}, "debye_temperature_of_the_mean_frequency_K": 743, "widest_gap_cm-1": 0, "zero_point_energy_meV_per_atom": 72.1, "vibrational_free_energy_meV_per_atom": {"50 K": 72, "100 K": 71, "200 K": 64, "298 K": 50, "600 K": -27, "1000 K": -184}, "vibrational_entropy_J_per_K_mol_atoms": {"50 K": 1.0, "100 K": 3.6, "200 K": 10.2, "298 K": 16.7, "600 K": 31.4, "1000 K": 43.5}, "isochoric_heat_capacity_J_per_K_mol_atoms": {"50 K": 2.1, "100 K": 6.0, "200 K": 13.7, "298 K": 18.3, "600 K": 23.0, "1000 K": 24.2}, "isochoric_specific_heat_at_298_K_J_per_g_K": 0.437, "mean_on_site_force_constant_N_per_m": {"Ca": 104, "Ni": 185, "Pd": 623, "O": 227}, "rms_displacement_along_one_axis_at_298_K_Å": {"Ca": 0.097, "Ni": 0.08, "Pd": 0.069, "O": 0.083}, "rms_displacement_along_one_axis_at_0_K_Å": {"Ca": 0.051, "Ni": 0.04, "Pd": 0.03, "O": 0.052}, "rms_displacement_by_axis_at_298_K_Å": {"Ca": {"c": 0.091, "perpendicular to c": 0.099}, "Ni": {"c": 0.106, "perpendicular to c": 0.063}, "Pd": {"c": 0.094, "perpendicular to c": 0.053}, "O": {"c": 0.101, "perpendicular to c": 0.073}}}, "ground_state": {"method": "r²SCAN+U", "program": "dft", "energy_above_hull_meV_per_atom": 1, "magnetic_order": "antiferromagnetic"}, "notes_on_the_results": {"notes": ["The zone's boundary is listed only where a wave doubles the cell. The softest mode there has 66% of its kinetic energy on Pd, 24% on O and 11% on Ni, and moves the atoms mostly perpendicular to c.", "The spectrum has no gap wider than 6 cm⁻¹.", "The forces are those of its calculated antiferromagnetic order at 0 K."]}, "run_times": {"this_property": ["r²SCAN+U single point, 114 runs (spin-polarised): from 29 s (26 atoms, 64 k-points) to 2.5 min (52 atoms, 32 k-points) on 16 vCPUs (AMD EPYC), summing to 2.5 h.", "PBEsol+U single point (26 atoms, 30 k-points, spin-polarised): 23 s on 4 vCPUs (AMD EPYC).", "PBEsol+U single point (26 atoms, 108 k-points, spin-polarised): 24 s on 16 vCPUs (AMD EPYC).", "PBEsol+U relaxation (26 atoms, 30 k-points, spin-polarised, 6 steps): 20 s on 16 vCPUs (AMD EPYC).", "PBEsol+U single point with band energies, 3 runs (26 atoms, 108 k-points, spin-polarised): from 33 s (bands at 39 k-points) to 64 s (bands at 78 k-points) on 16 vCPUs (AMD EPYC), summing to 2.3 min.", "PBEsol+U DFPT permittivity and Born charges with their ground state (26 atoms, 64 k-points, further k-points of its own for the field's response, spin-polarised): 3.0 min on 16 vCPUs (AMD EPYC).", "phonopy, phonon spectrum and thermal properties from given force constants (13 atoms): 5 s on 4 vCPUs (AMD EPYC).", "phonopy, phonon density of states from given force constants (13 atoms): 3 s on 4 vCPUs (AMD EPYC).", "phonopy, phonon dispersion from given force constants (13 atoms): 1 s on 4 vCPUs (AMD EPYC).", "Together these used 41 vCPU-hours."]}}